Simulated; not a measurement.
{"formula": "CoSb3", "space_group": "Im-3", "property": "the electronic and static permittivities, Born charges and optical vibrations at Γ", "method": {"name": "the dielectric response, starting from the crystal as relaxed in r²SCANh", "program": "our DFT code", "as_run": ["Our DFT code calculated the response to a field and the vibrations at Γ by perturbation theory in r²SCANh, for the relaxed crystal. The force constants come from a coarser k-mesh than usual, and are corrected by the change that r²SCAN shows between the two."], "in_general": "Perturbation theory gives the electronic permittivity and, except in most magnets, the Born charges. Where it can't take the ground state's functional, another stands in. Harmonic vibrations give the ions' part. Against measurements, r²SCAN's electronic permittivity was typically 5% off (HSE06's 2%), at worst 31% high or 66% low, and the top frequency 3%. Across 120 crystals, r²SCAN's static permittivity was typically 4% off below 20, and 21% above. Our DFT code gives the electrons' response and force constants. A repeat uses VASP. Our own scripts take slopes where runs give only forces or Berry phases, impose symmetry and sum rules, find the modes, and apply Gonze and Lee's formulas."}, "notes": ["Our DFT code calculated the response to a field and the vibrations at Γ by perturbation theory in r²SCANh, for the relaxed crystal. The force constants come from a coarser k-mesh than usual, and are corrected by the change that r²SCAN shows between the two."], "caution": "Some of these results are doubtful; see the notes after them.", "structure": {"cell": {"a": 9.023}, "sites": [["Co", "8c", 0.25, 0.25, 0.25], ["Sb", "24g", 0, 0.1581, 0.3347]], "relaxed_in": "r²SCANh", "starting_structure": "a measured one from the Crystallography Open Database"}, "values": {"electronic_permittivity": null, "static_permittivity": null, "refractive_index": null, "birefringence": null, "lowest_optical_vibration_at_Γ_in_cm⁻¹": null, "highest_vibration_at_Γ_without_the_longitudinal_shift_in_cm⁻¹": null, "highest_vibration_at_Γ_with_the_longitudinal_shift_in_cm⁻¹": null}, "notes_on_the_results": {"notes": ["This tool's values are printed only as calculated, and are too unsure to count as results. The response to a field didn't converge with the k-points of our usual mesh, and no finer one was run.", "Electronic permittivity ε∞, with the ions held: 20.04. Well below the gap and above the vibrations, the mean gives a refractive index of 4.477.", "Born charges in e, as means over directions: Co −5.30 (principal values −5.68, −5.68 and −4.56), Sb +1.77 (principal values +1.23, +1.49 and +2.58).", "Static permittivity, with the ions free and the cell held: 25.8. Of the 5.80 that the ions add to the mean, 2.31 comes from the vibration at 250 cm⁻¹ (kinetic energy 87% Co and 13% Sb), 1.47 from that at 125 cm⁻¹ (91% Sb) and 1.27 from that at 276 cm⁻¹ (85% Co and 15% Sb). The polar vibrations' mean frequency, weighted by what each adds and taken over inverse squares, is 188 cm⁻¹.", "Optical vibrations at Γ, without the longitudinal shift, run from 85 to 276 cm⁻¹, and number 45. The lowest one's kinetic energy is 99% Sb, and the highest one's 85% Co and 15% Sb. With the field that a long polar wave brings, the highest frequency in any direction is 292 cm⁻¹."], "on_the_method": {"caveats": ["This tool's values are printed only as calculated, and are too unsure to count as results."]}}, "run_times": {"this_calculation": ["Our DFT code, r²SCANh DFPT Γ-point phonons with their ground state (16 atoms, 3×3×3 k-mesh): 12 min on 32 vCPUs (AMD EPYC).", "Our DFT code, r²SCAN DFPT Γ-point phonons with their ground state, 2 runs (16 atoms): 3.4 min (3×3×3 k-mesh) and 7.9 min (5×5×5 k-mesh) on 16 vCPUs.", "Our DFT code, r²SCANh single point (16 atoms, 3×3×3 k-mesh): 66 s on 16 vCPUs (Intel Xeon).", "Our DFT code, r²SCANh DFPT permittivity and Born charges with their ground state (16 atoms, 3×3×3 k-mesh): 4.0 min on 32 vCPUs (Intel Xeon).", "Together these used 12 vCPU-hours."]}}